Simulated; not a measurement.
{"material": "amorphous SiO₂/largely crystalline HfO₂ with an oxide layer of 75% V and 25% La", "family": "dipole layers between amorphous silica and largely crystalline hafnia", "design": {"dopant": "La", "codopant": "V", "share": 75}, "added_cations_1e14_per_cm2": {"La": 1.81, "V": 5.44}, "method": "Learned potentials made this structure. NEP89 quenched the two films, and PET-MAD relaxed them, and then, with every mass set to 25 u, melted the middle of the stack at 5000 K, held it at 3200 K for 4.5 ps, cooled it to 1400 K in 9 ps and then to 100 K, and relaxed it. r²SCAN at 500 eV (PAW, Γ point, dipole correction) then relaxed it for up to 12 steps, towards 0.12 eV/Å. Atoms tagged 0 stayed where the potentials put them, and those tagged 2 moved as one body. The undoped stacks' and crystalline oxides' values were calculated beforehand in the DFT code, with the same PAW files. A threshold shift is the vacuum step of a blank, which is the same stack with a layer of HfO₂, less this stack's.", "check_against_measurements": "This method missed its check: for six elements, differences between mean shifts were 0.32 V off, where 0.25 was allowed and predicting no change gives 0.44. That supports a large change's direction, and not its size. The other quantities are unchecked. No measured shift was compared for V.", "limits": "There is no silicon channel, gate metal or fixed charge, and the layer was put at the interface by hand. The potentials have no explicit long-range electrostatics. PET-MAD's energies favour large dipoles more than r²SCAN's do, so it probably exaggerates differences between layers. The slab's free faces can set its gap. The melt's height is fixed by an assumed volume for each oxide, which the added thickness mostly repeats.", "note": "This is one small glass. Its step scatters from glass to glass by 0.6 to 1.2 V, depending on the layer, so only the mean of many is a prediction. A state's shares are as the DFT code divides it among the atoms, and another division would give other shares.", "zero_of_the_shifts": "The blank only adds HfO₂ to HfO₂, which should shift nothing, yet its vacuum step lies 0.26 ± 0.05 V from that of the stack with no layer, for an unknown cause. So the zero of these shifts is unsure by about that much, and those from the blank were mostly more negative than the measured ones.", "threshold_shift_of_all_cells_V": {"mean": -0.343, "standard_error": 0.073, "cells": 127, "mean_from_the_stack_with_no_layer": -0.077}, "r2SCAN": {"vacuum_step_hafnia_less_silica_eV": -0.354, "slab_gap_eV": 1.804, "highest_filled_state_shares": {"O": 0.95, "Si": 0.0, "Hf": 0.05, "V": 0.0, "La": 0.0}, "lowest_empty_state_shares": {"O": 0.25, "Si": 0.02, "Hf": 0.0, "V": 0.73, "La": 0.0}, "threshold_shift_V": -1.068, "largest_force_left_eV_per_angstrom": 0.091, "dopants": {"La": {"effective_coordination_number": 4.34, "oxygen_bond_angstrom": 2.371, "share_of_its_oxygens_on_Si": 0.33, "share_of_its_oxygens_on_Hf": 0.78}, "V": {"effective_coordination_number": 3.9, "oxygen_bond_angstrom": 1.721, "share_of_its_oxygens_on_Si": 0.38, "share_of_its_oxygens_on_Hf": 0.5}}, "Si_O_Si_bridges": 41, "oxygens_on_one_Si": 14, "O_O_bonds": 0}, "structure_from_the_learned_potentials": {"cell_angstrom": [10.5, 10.5, 30.0], "elements": "O O Si O O O O O O Si Si O Si Si Si O O O Si O O O Si O O O Si Si O O Si O O O Si O Si O O Si O O O O O Si O Si O Si Si O O Si Si Si O O O O O Si O O O O Si Si O O O O Hf Hf O Hf O O Hf O Hf O O Hf Hf O Hf O Hf O O O O O O Hf O O O O O Hf O Hf O O Hf Hf O O Hf O O O O O O O O O Hf O O O O Hf O O Hf Hf Hf O O Hf O Hf Hf O O O O O Hf O O O O O O O O O O O O O V O V V O O La V O O V La O V", "tags": "10000100011111010100010000011110100100011101110110011100100100010010101011121212111122212122221111112211112121212221212212112212111122222222112211111111111111111111111111", "positions_angstrom": [[5.544, 4.228, 10.229], [2.27, 1.735, 8.404], [4.449, 5.534, 6.206], [8.019, 7.15, 5.214], [8.524, 3.012, 6.438], [9.76, 5.876, 9.924], [5.318, 6.712, 5.465], [0.569, 9.319, 8.654], [6.514, 10.289, 7.704], [2.909, 0.803, 9.564], [2.025, 8.121, 11.841], [5.739, 8.443, 9.657], [1.242, 2.634, 11.131], [10.032, 3.506, 15.387], [6.81, 8.898, 8.521], [2.126, 3.313, 12.338], [5.598, 1.404, 5.841], [8.321, 9.052, 9.153], [6.651, 0.181, 6.106], [6.735, 7.722, 7.411], [9.37, 0.597, 7.857], [1.925, 8.543, 13.365], [8.494, 4.187, 7.551], [1.124, 5.967, 8.329], [9.398, 8.479, 6.904], [2.342, 7.92, 7.182], [1.857, 1.486, 6.816], [9.453, 3.704, 12.311], [4.308, 1.153, 10.284], [1.127, 3.209, 15.461], [6.465, 3.729, 11.501], [7.057, 4.287, 8.251], [1.594, 5.443, 14.221], [2.818, 5.676, 6.112], [5.484, 4.293, 8.596], [10.365, 10.263, 16.578], [4.62, 2.615, 6.339], [8.17, 0.663, 5.669], [8.886, 5.684, 7.134], [5.109, 8.55, 11.148], [0.006, 4.973, 12.165], [5.736, 9.953, 11.681], [1.88, 10.378, 6.584], [8.291, 5.118, 18.709], [9.278, 3.652, 13.912], [0.207, 4.768, 9.118], [4.791, 5.529, 7.801], [2.654, 3.25, 16.052], [6.077, 2.191, 11.861], [1.972, 9.331, 7.817], [1.638, 6.504, 6.863], [8.097, 3.798, 11.428], [1.811, 1.166, 10.738], [5.268, 6.035, 13.069], [9.27, 1.555, 6.534], [6.573, 7.714, 5.792], [3.45, 8.546, 11.177], [0.367, 1.914, 6.257], [4.869, 4.063, 5.606], [4.096, 0.8, 12.995], [4.868, 2.918, 7.94], [9.285, 6.987, 6.252], [3.149, 9.836, 8.809], [4.161, 10.333, 15.869], [9.59, 3.572, 8.579], [6.321, 9.27, 5.319], [5.062, 0.932, 11.713], [9.541, 9.507, 8.161], [0.541, 8.341, 11.14], [3.066, 2.214, 6.019], [1.22, 3.815, 9.964], [0.346, 6.641, 5.861], [0.812, 9.15, 14.936], [8.383, 9.532, 20.653], [10.151, 7.594, 15.372], [3.007, 0.746, 23.249], [9.714, 10.436, 14.161], [8.257, 9.837, 22.77], [4.899, 4.558, 20.599], [6.506, 7.432, 24.784], [1.168, 9.748, 20.497], [9.837, 0.699, 21.056], [9.544, 3.33, 20.92], [6.128, 7.228, 18.905], [10.007, 5.993, 23.26], [3.003, 4.619, 24.734], [8.26, 3.328, 24.357], [3.101, 5.596, 21.075], [4.758, 8.58, 24.355], [6.458, 5.916, 21.128], [1.258, 7.109, 22.968], [4.756, 1.864, 22.964], [4.758, 7.111, 22.966], [3.005, 9.87, 24.717], [10.021, 5.88, 21.17], [8.244, 5.008, 20.657], [9.763, 4.884, 16.147], [6.574, 4.245, 16.436], [10.117, 8.624, 20.72], [1.177, 5.807, 18.802], [10.006, 7.431, 24.783], [3.007, 5.992, 23.26], [2.934, 0.407, 21.134], [7.226, 3.518, 18.195], [7.646, 7.892, 19.897], [5.873, 9.234, 17.949], [6.506, 5.996, 23.258], [3.558, 9.065, 17.659], [10.011, 2.179, 24.777], [6.44, 1.573, 17.795], [8.257, 8.583, 24.355], [2.702, 2.471, 17.428], [8.262, 4.588, 22.778], [1.261, 1.863, 22.958], [1.253, 9.835, 22.77], [4.757, 8.189, 20.027], [6.509, 9.875, 24.727], [4.047, 0.268, 18.824], [4.762, 9.836, 22.771], [10.012, 4.621, 24.735], [1.242, 5.022, 20.532], [3.007, 2.176, 24.784], [6.554, 0.186, 21.053], [2.212, 8.821, 19.132], [4.753, 4.585, 22.778], [4.756, 3.328, 24.359], [4.174, 7.198, 17.442], [6.508, 4.622, 24.728], [2.762, 1.789, 19.24], [4.747, 10.018, 20.611], [5.119, 5.62, 16.528], [3.686, 2.523, 15.025], [8.256, 7.112, 22.966], [10.009, 0.744, 23.251], [6.507, 2.182, 24.78], [1.257, 8.579, 24.355], [6.507, 0.746, 23.252], [3.01, 7.429, 24.786], [10.006, 9.873, 24.726], [8.258, 1.863, 22.964], [10.247, 2.425, 11.714], [1.23, 3.134, 19.832], [1.26, 3.328, 24.356], [1.257, 4.584, 22.775], [1.772, 6.473, 11.657], [6.753, 3.525, 20.177], [5.552, 7.304, 12.091], [9.066, 2.399, 18.625], [6.78, 6.893, 16.976], [3.239, 4.761, 16.242], [5.552, 6.346, 14.614], [1.902, 0.499, 14.655], [3.772, 5.46, 12.804], [7.636, 10.272, 16.012], [3.983, 2.908, 20.257], [9.217, 2.219, 15.951], [10.228, 6.712, 11.398], [5.375, 5.214, 18.668], [6.996, 10.497, 17.653], [2.089, 5.047, 12.76], [6.211, 4.774, 12.704], [8.96, 7.056, 12.311], [1.325, 6.323, 16.748], [9.218, 0.476, 15.654], [8.261, 10.307, 18.727], [2.09, 8.587, 16.336], [3.513, 0.81, 14.668], [8.18, 6.361, 15.322], [0.952, 0.792, 19.219], [10.125, 2.139, 19.89]]}, "structure_after_r2SCAN": {"cell_angstrom": [10.5, 10.5, 30.0], "elements": "O O Si O O O O O O Si Si O Si Si Si O O O Si O O O Si O O O Si Si O O Si O O O Si O Si O O Si O O O O O Si O Si O Si Si O O Si Si Si O O O O O Si O O O O Si Si O O O O Hf Hf O Hf O O Hf O Hf O O Hf Hf O Hf O Hf O O O O O O Hf O O O O O Hf O Hf O O Hf Hf O O Hf O O O O O O O O O Hf O O O O Hf O O Hf Hf Hf O O Hf O Hf Hf O O O O O Hf O O O O O O O O O O O O O V O V V O O La V O O V La O V", "tags": "10000100011111010100010000011110100100011101110110011100100100010010101011121212111122212122221111112211112121212221212212112212111122222222112211111111111111111111111111", "positions_angstrom": [[5.492, 4.254, 10.221], [2.27, 1.735, 8.404], [4.449, 5.534, 6.206], [8.019, 7.15, 5.214], [8.524, 3.012, 6.438], [9.726, 5.894, 9.87], [5.318, 6.712, 5.465], [0.569, 9.319, 8.654], [6.514, 10.289, 7.704], [2.875, 0.806, 9.586], [1.942, 8.2, 11.856], [5.735, 8.489, 9.682], [1.179, 2.667, 11.159], [9.802, 3.598, 15.361], [6.81, 8.898, 8.521], [2.019, 3.363, 12.384], [5.598, 1.404, 5.841], [8.321, 9.048, 9.144], [6.651, 0.181, 6.106], [6.735, 7.722, 7.411], [9.37, 0.597, 7.857], [1.725, 8.638, 13.364], [8.494, 4.187, 7.551], [1.124, 5.967, 8.329], [9.398, 8.479, 6.904], [2.342, 7.92, 7.182], [1.857, 1.486, 6.816], [9.362, 3.773, 12.284], [4.26, 1.161, 10.32], [0.892, 3.311, 15.366], [6.386, 3.772, 11.519], [7.057, 4.287, 8.251], [1.43, 5.566, 14.229], [2.818, 5.676, 6.112], [5.484, 4.293, 8.596], [10.053, 10.357, 16.563], [4.62, 2.615, 6.339], [8.17, 0.663, 5.669], [8.886, 5.684, 7.134], [5.062, 8.588, 11.171], [-0.072, 5.033, 12.139], [5.672, 9.986, 11.736], [1.88, 10.378, 6.584], [7.862, 5.298, 18.753], [9.109, 3.726, 13.87], [0.194, 4.78, 9.122], [4.791, 5.529, 7.801], [2.371, 3.382, 16.047], [6.022, 2.227, 11.874], [1.972, 9.331, 7.817], [1.638, 6.504, 6.863], [8.008, 3.886, 11.402], [1.756, 1.203, 10.74], [5.159, 6.073, 13.104], [9.27, 1.555, 6.534], [6.573, 7.714, 5.792], [3.395, 8.605, 11.223], [0.367, 1.914, 6.257], [4.869, 4.063, 5.606], [4.021, 0.893, 13.036], [4.868, 2.918, 7.94], [9.285, 6.987, 6.252], [3.149, 9.836, 8.809], [3.863, 10.479, 15.9], [9.59, 3.572, 8.579], [6.321, 9.27, 5.319], [5.001, 0.969, 11.764], [9.541, 9.507, 8.161], [0.505, 8.388, 11.059], [3.066, 2.214, 6.019], [1.204, 3.84, 9.979], [0.346, 6.641, 5.861], [0.526, 9.279, 14.887], [7.899, 9.779, 20.7], [9.905, 7.713, 15.381], [2.509, 1.021, 23.29], [9.41, 10.528, 14.144], [7.759, 10.113, 22.811], [4.384, 4.8, 20.653], [6.008, 7.708, 24.825], [0.716, 9.989, 20.521], [9.331, 1.0, 21.099], [9.162, 3.675, 20.917], [5.65, 7.437, 19.036], [9.509, 6.269, 23.301], [2.505, 4.895, 24.775], [7.762, 3.604, 24.398], [2.583, 5.808, 21.105], [4.26, 8.856, 24.395], [5.932, 6.198, 21.132], [0.76, 7.385, 23.009], [4.258, 2.14, 23.004], [4.259, 7.387, 23.007], [2.507, 10.145, 24.758], [9.53, 6.194, 21.214], [7.772, 5.321, 20.706], [9.534, 4.954, 16.163], [6.206, 4.433, 16.585], [9.64, 8.918, 20.753], [0.685, 6.01, 18.843], [9.507, 7.707, 24.824], [2.509, 6.268, 23.301], [2.451, 0.678, 21.157], [6.81, 3.649, 18.341], [7.194, 8.102, 19.995], [5.456, 9.42, 17.959], [6.008, 6.271, 23.298], [3.175, 9.274, 17.732], [9.513, 2.454, 24.818], [6.037, 1.744, 17.783], [7.759, 8.859, 24.396], [2.305, 2.641, 17.44], [7.764, 4.863, 22.818], [0.763, 2.139, 22.999], [0.754, 10.111, 22.811], [4.252, 8.496, 20.007], [6.011, 10.151, 24.767], [3.625, 0.505, 18.85], [4.264, 10.112, 22.812], [9.514, 4.897, 24.776], [0.708, 5.234, 20.58], [2.509, 2.451, 24.825], [6.081, 0.457, 21.083], [1.749, 9.066, 19.151], [4.254, 4.861, 22.819], [4.258, 3.604, 24.4], [3.717, 7.378, 17.445], [6.009, 4.898, 24.769], [2.317, 2.015, 19.27], [4.278, 10.306, 20.66], [4.777, 5.821, 16.597], [3.435, 2.635, 15.072], [7.758, 7.388, 23.007], [9.511, 1.02, 23.292], [6.009, 2.457, 24.821], [0.759, 8.855, 24.396], [6.009, 1.022, 23.293], [2.511, 7.705, 24.827], [9.508, 10.149, 24.766], [7.76, 2.139, 23.005], [10.161, 2.488, 11.694], [0.809, 3.347, 19.867], [0.762, 3.604, 24.397], [0.759, 4.86, 22.816], [1.693, 6.549, 11.689], [6.31, 3.776, 20.278], [5.476, 7.326, 12.107], [8.622, 2.578, 18.672], [6.357, 7.102, 17.127], [2.941, 4.893, 16.268], [5.416, 6.414, 14.652], [1.673, 0.612, 14.574], [3.651, 5.528, 12.858], [7.31, 10.421, 16.025], [3.58, 3.108, 20.256], [8.988, 2.317, 15.941], [10.182, 6.767, 11.338], [4.86, 5.458, 18.744], [6.591, 10.665, 17.638], [1.959, 5.116, 12.798], [6.083, 4.802, 12.723], [8.894, 7.162, 12.177], [1.103, 6.524, 16.816], [8.912, 0.581, 15.64], [7.829, 10.48, 18.746], [1.763, 8.807, 16.342], [3.286, 0.932, 14.66], [7.91, 6.488, 15.647], [0.475, 1.034, 19.26], [9.689, 2.381, 19.948]]}, "run_times": ["melt and quench of 2 cells with the learned potential PET-MAD, 64 runs (170 atoms): 3,049 to 9,246 s each on 4 vCPUs (AMD EPYC).", "r²SCAN relaxation, 128 runs (170 atoms): 120 to 1,245 s each on 16 vCPUs (AMD EPYC, Intel Xeon).", "HSE06 single point, 4 runs (170 atoms): 857 to 1,393 s each on 16 vCPUs (AMD EPYC, Intel Xeon)."]}